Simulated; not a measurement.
{"material": "amorphous SiO₂/largely crystalline HfO₂ with an oxide layer of 50% Ba and 50% Ta", "family": "dipole layers between amorphous silica and largely crystalline hafnia", "design": {"dopant": "Ta", "codopant": "Ba", "share": 50}, "added_cations_1e14_per_cm2": {"Ba": 3.63, "Ta": 3.63}, "method": "Learned potentials made this structure. NEP89 quenched the two films, and PET-MAD relaxed them, and then, with every mass set to 25 u, melted the middle of the stack at 5000 K, held it at 3200 K for 4.5 ps, cooled it to 1400 K in 9 ps and then to 100 K, and relaxed it. r²SCAN at 500 eV (PAW, Γ point, dipole correction) then relaxed it for up to 12 steps, towards 0.12 eV/Å. Atoms tagged 0 stayed where the potentials put them, and those tagged 2 moved as one body. The undoped stacks' and crystalline oxides' values were calculated beforehand in the DFT code, with the same PAW files. A threshold shift is the vacuum step of a blank, which is the same stack with a layer of HfO₂, less this stack's.", "check_against_measurements": "This method missed its check: for six elements, differences between mean shifts were 0.32 V off, where 0.25 was allowed and predicting no change gives 0.44. That supports a large change's direction, and not its size. The other quantities are unchecked. No measured shift was compared for Ba.", "limits": "There is no silicon channel, gate metal or fixed charge, and the layer was put at the interface by hand. The potentials have no explicit long-range electrostatics. PET-MAD's energies favour large dipoles more than r²SCAN's do, so it probably exaggerates differences between layers. The slab's free faces can set its gap. The melt's height is fixed by an assumed volume for each oxide, which the added thickness mostly repeats.", "note": "This is one small glass. Its step scatters from glass to glass by 0.6 to 1.2 V, depending on the layer, so only the mean of many is a prediction. A state's shares are as the DFT code divides it among the atoms, and another division would give other shares.", "zero_of_the_shifts": "The blank only adds HfO₂ to HfO₂, which should shift nothing, yet its vacuum step lies 0.26 ± 0.05 V from that of the stack with no layer, for an unknown cause. So the zero of these shifts is unsure by about that much, and those from the blank were mostly more negative than the measured ones.", "threshold_shift_of_all_cells_V": {"mean": -0.731, "standard_error": 0.082, "cells": 128, "mean_from_the_stack_with_no_layer": -0.466}, "r2SCAN": {"vacuum_step_hafnia_less_silica_eV": 0.31, "slab_gap_eV": 3.758, "highest_filled_state_shares": {"Si": 0.0, "O": 0.94, "Hf": 0.06, "Ta": 0.0, "Ba": 0.0}, "lowest_empty_state_shares": {"Si": 0.26, "O": 0.72, "Hf": 0.0, "Ta": 0.0, "Ba": 0.02}, "threshold_shift_V": -1.161, "largest_force_left_eV_per_angstrom": 0.151, "dopants": {"Ba": {"effective_coordination_number": 5.82, "oxygen_bond_angstrom": 2.733, "share_of_its_oxygens_on_Si": 0.43, "share_of_its_oxygens_on_Hf": 0.38}, "Ta": {"effective_coordination_number": 4.51, "oxygen_bond_angstrom": 1.927, "share_of_its_oxygens_on_Si": 0.2, "share_of_its_oxygens_on_Hf": 0.55}}, "Si_O_Si_bridges": 45, "oxygens_on_one_Si": 6, "O_O_bonds": 0}, "structure_from_the_learned_potentials": {"cell_angstrom": [10.5, 10.5, 30.0], "elements": "Si O Si O O O O O O Si O O O O Si Si O Si O Si O O O O Si O Si Si O O Si O O Si Si Si O O O Si O Si O O O Si Si Si Si O O O O O O O O O O O Si Si O O Si O O Si O O O O O O O Hf Hf O O Hf O O O Hf O O Hf O Hf O O Hf O Hf O O Hf Hf O O Hf O O Hf O O O O Hf Hf Hf O O O O O Hf O Hf O O O O O O O O Hf Hf O O O Hf Hf Hf O O O O O O Hf Hf O O O Ta Ba Ta O Ba Ta O O Ba O Ta O O Ba O O O O O O", "tags": "0001010000110101000111100111100111110110010100100001100100011101111000111121211111212121212121111122121121212222111221222221121112212212122212221111111111111111111111", "positions_angstrom": [[9.522, 5.212, 6.592], [1.116, 10.161, 7.802], [8.882, 2.516, 6.585], [0.367, 8.049, 15.707], [2.77, 6.05, 5.759], [9.002, 5.482, 12.588], [8.828, 3.955, 5.808], [6.67, 3.954, 9.158], [2.35, 8.626, 5.877], [1.227, 9.735, 6.213], [0.424, 7.098, 13.201], [2.035, 5.903, 14.844], [7.623, 1.512, 6.318], [4.18, 8.338, 10.194], [9.323, 7.994, 6.532], [3.404, 4.392, 9.338], [2.025, 3.406, 5.497], [4.542, 7.228, 9.042], [2.175, 1.933, 7.548], [2.564, 0.48, 12.87], [8.599, 1.209, 10.637], [0.877, 1.799, 9.807], [2.298, 1.834, 12.0], [5.944, 7.46, 8.224], [6.15, 8.318, 6.844], [2.673, 9.669, 11.861], [9.602, 7.012, 12.267], [10.479, 8.132, 9.555], [2.883, 0.138, 9.48], [8.635, 5.38, 7.959], [1.447, 2.0, 6.09], [7.332, 9.4, 10.65], [6.222, 2.085, 11.11], [7.248, 9.148, 12.294], [9.251, 4.031, 11.893], [1.41, 2.776, 11.021], [1.71, 0.561, 5.37], [4.305, 3.098, 9.642], [5.953, 8.476, 12.826], [3.375, 7.465, 6.328], [9.518, 6.581, 5.749], [7.592, 1.596, 11.854], [7.717, 8.217, 6.424], [4.251, 5.762, 9.729], [3.365, 7.484, 7.953], [2.111, 4.739, 6.473], [0.624, 6.678, 14.815], [8.258, 4.146, 8.935], [6.875, 0.624, 7.484], [3.033, 4.495, 7.769], [9.944, 7.774, 8.038], [8.239, 2.924, 12.604], [0.238, 3.404, 11.954], [5.924, 9.937, 6.936], [8.842, 2.826, 8.183], [9.904, 9.584, 9.977], [4.935, 7.755, 5.872], [0.576, 4.932, 6.972], [10.242, 9.147, 5.843], [1.58, 8.27, 9.842], [8.462, 10.274, 9.883], [5.83, 2.638, 9.622], [5.98, 1.523, 8.476], [9.95, 7.051, 10.664], [2.809, 9.245, 10.298], [8.945, 4.271, 10.35], [8.624, 8.263, 12.614], [1.67, 0.915, 8.7], [10.326, 1.927, 6.213], [8.086, 10.448, 8.329], [2.154, 4.089, 10.353], [1.561, 4.644, 17.25], [5.0, 3.761, 20.891], [9.983, 1.47, 18.695], [1.378, 4.765, 24.626], [1.37, 0.236, 18.84], [8.383, 6.21, 23.096], [1.666, 10.346, 16.865], [8.116, 8.873, 20.188], [9.955, 7.784, 20.455], [9.186, 3.839, 17.529], [1.391, 1.466, 20.908], [6.626, 2.374, 22.62], [10.0, 2.481, 20.57], [1.371, 2.322, 24.563], [4.826, 5.422, 14.712], [3.127, 3.617, 24.202], [1.302, 6.819, 20.876], [6.628, 3.624, 24.206], [4.68, 2.491, 18.761], [4.881, 10.016, 24.622], [3.342, 2.474, 20.401], [10.125, 7.617, 22.605], [3.376, 8.101, 20.545], [8.443, 1.074, 20.908], [10.472, 9.574, 19.741], [8.482, 10.494, 19.069], [3.431, 4.655, 15.835], [6.631, 10.344, 22.809], [8.384, 10.022, 24.62], [6.464, 2.479, 20.304], [3.131, 5.088, 22.81], [7.884, 8.022, 15.408], [6.515, 7.725, 20.546], [10.128, 10.343, 22.799], [0.114, 4.173, 19.607], [3.126, 2.367, 22.614], [2.745, 9.756, 19.71], [4.881, 0.959, 23.1], [10.131, 8.871, 24.188], [1.379, 0.956, 23.088], [10.12, 2.371, 22.609], [10.17, 6.721, 18.723], [2.855, 4.415, 19.873], [8.408, 6.38, 20.843], [8.379, 2.329, 24.572], [4.881, 6.207, 23.099], [6.717, 2.199, 16.136], [3.132, 8.87, 24.193], [6.641, 7.622, 22.614], [3.134, 7.616, 22.61], [3.133, 10.34, 22.802], [4.875, 4.768, 24.63], [4.809, 6.449, 21.041], [5.104, 9.019, 20.513], [1.38, 7.574, 24.558], [4.87, 1.242, 21.019], [1.572, 5.69, 19.072], [8.507, 5.007, 19.059], [8.391, 7.578, 24.571], [6.63, 5.095, 22.817], [7.975, 6.202, 17.382], [8.379, 0.963, 23.094], [1.38, 6.202, 23.092], [4.854, 5.16, 19.351], [4.874, 2.325, 24.576], [8.304, 3.562, 20.579], [4.886, 7.575, 24.569], [8.38, 4.772, 24.627], [10.13, 5.089, 22.806], [6.089, 6.782, 18.914], [6.636, 8.872, 24.198], [10.126, 3.618, 24.198], [1.382, 10.016, 24.613], [1.963, 2.166, 18.52], [1.477, 0.092, 14.03], [5.243, 1.76, 17.079], [9.649, 0.094, 15.159], [2.977, 10.224, 15.488], [6.642, 4.179, 18.925], [3.879, 7.105, 13.006], [0.443, 3.086, 17.504], [7.516, 0.277, 12.828], [9.822, 5.9, 15.414], [7.574, 4.464, 15.374], [4.378, 5.255, 17.376], [9.107, 7.506, 16.611], [8.92, 9.298, 17.468], [3.934, 2.696, 16.066], [5.487, 7.662, 16.617], [3.146, 6.946, 18.932], [4.564, 0.017, 16.607], [3.834, 0.56, 13.865], [0.328, 2.293, 15.908], [3.325, 8.498, 15.208], [6.828, 1.049, 18.666]]}, "structure_after_r2SCAN": {"cell_angstrom": [10.5, 10.5, 30.0], "elements": "Si O Si O O O O O O Si O O O O Si Si O Si O Si O O O O Si O Si Si O O Si O O Si Si Si O O O Si O Si O O O Si Si Si Si O O O O O O O O O O O Si Si O O Si O O Si O O O O O O O Hf Hf O O Hf O O O Hf O O Hf O Hf O O Hf O Hf O O Hf Hf O O Hf O O Hf O O O O Hf Hf Hf O O O O O Hf O Hf O O O O O O O O Hf Hf O O O Hf Hf Hf O O O O O O Hf Hf O O O Ta Ba Ta O Ba Ta O O Ba O Ta O O Ba O O O O O O", "tags": "0001010000110101000111100111100111110110010100100001100100011101111000111121211111212121212121111122121121212222111221222221121112212212122212221111111111111111111111", "positions_angstrom": [[9.522, 5.212, 6.592], [1.116, 10.161, 7.802], [8.882, 2.516, 6.585], [0.566, 8.314, 15.574], [2.77, 6.05, 5.759], [9.105, 5.513, 12.573], [8.828, 3.955, 5.808], [6.67, 3.954, 9.158], [2.35, 8.626, 5.877], [1.227, 9.735, 6.213], [0.51, 7.265, 13.072], [2.129, 6.122, 14.688], [7.623, 1.512, 6.318], [4.191, 8.356, 10.175], [9.323, 7.994, 6.532], [3.41, 4.402, 9.333], [2.025, 3.406, 5.497], [4.542, 7.228, 9.042], [2.175, 1.933, 7.548], [2.656, 0.605, 12.817], [8.607, 1.249, 10.606], [0.876, 1.803, 9.795], [2.412, 1.932, 11.901], [5.944, 7.46, 8.224], [6.15, 8.318, 6.844], [2.716, 9.76, 11.834], [9.661, 7.052, 12.216], [10.493, 8.155, 9.548], [2.916, 0.155, 9.433], [8.635, 5.38, 7.959], [1.447, 2.0, 6.09], [7.312, 9.463, 10.674], [6.234, 2.098, 11.108], [7.294, 9.204, 12.332], [9.293, 4.059, 11.879], [1.431, 2.811, 10.978], [1.71, 0.561, 5.37], [4.303, 3.105, 9.64], [5.994, 8.594, 12.917], [3.375, 7.465, 6.328], [9.518, 6.581, 5.749], [7.619, 1.634, 11.843], [7.717, 8.217, 6.424], [4.266, 5.764, 9.713], [3.365, 7.484, 7.953], [2.111, 4.739, 6.473], [0.732, 6.924, 14.706], [8.258, 4.146, 8.935], [6.875, 0.624, 7.484], [3.033, 4.495, 7.769], [9.944, 7.774, 8.038], [8.268, 2.966, 12.577], [0.262, 3.395, 11.934], [5.924, 9.937, 6.936], [8.842, 2.826, 8.183], [9.897, 9.597, 9.973], [4.935, 7.755, 5.872], [0.576, 4.932, 6.972], [10.242, 9.147, 5.843], [1.594, 8.322, 9.835], [8.456, 10.295, 9.892], [5.828, 2.639, 9.626], [5.98, 1.523, 8.476], [9.982, 7.039, 10.607], [2.831, 9.286, 10.292], [8.959, 4.291, 10.339], [8.619, 8.238, 12.52], [1.67, 0.915, 8.7], [10.326, 1.927, 6.213], [8.086, 10.448, 8.329], [2.125, 4.135, 10.294], [1.59, 5.108, 17.112], [5.027, 4.21, 20.703], [9.984, 1.982, 18.551], [1.372, 5.315, 24.451], [1.369, 0.738, 18.719], [8.378, 6.76, 22.921], [1.733, 10.706, 16.786], [8.132, 9.368, 20.052], [9.982, 8.274, 20.283], [9.162, 4.379, 17.465], [1.366, 2.008, 20.728], [6.62, 2.924, 22.445], [9.967, 3.05, 20.407], [1.366, 2.871, 24.389], [4.947, 5.718, 14.628], [3.121, 4.167, 24.028], [1.308, 7.312, 20.695], [6.622, 4.174, 24.032], [4.65, 2.781, 18.618], [4.875, 10.565, 24.448], [3.327, 2.935, 20.215], [10.119, 8.167, 22.43], [3.399, 8.606, 20.31], [8.4, 1.615, 20.726], [10.472, 10.097, 19.642], [8.544, 10.955, 18.925], [3.555, 4.997, 15.776], [6.625, 10.894, 22.635], [8.378, 10.572, 24.446], [6.462, 2.873, 20.13], [3.125, 5.638, 22.636], [8.169, 8.634, 15.212], [6.563, 8.196, 20.396], [10.122, 10.893, 22.624], [0.196, 4.664, 19.48], [3.12, 2.917, 22.44], [2.733, 10.33, 19.679], [4.876, 1.508, 22.926], [10.125, 9.42, 24.014], [1.373, 1.505, 22.913], [10.114, 2.921, 22.434], [10.178, 7.274, 18.496], [2.898, 4.889, 19.669], [8.454, 6.89, 20.702], [8.374, 2.879, 24.397], [4.876, 6.756, 22.924], [6.885, 2.389, 15.956], [3.127, 9.419, 24.018], [6.636, 8.172, 22.439], [3.129, 8.165, 22.435], [3.127, 10.89, 22.627], [4.869, 5.317, 24.456], [4.818, 6.983, 20.848], [5.162, 9.378, 19.847], [1.375, 8.124, 24.384], [4.873, 1.694, 20.87], [1.564, 6.161, 18.912], [8.231, 5.563, 18.887], [8.385, 8.128, 24.396], [6.624, 5.644, 22.642], [7.973, 6.687, 17.018], [8.373, 1.512, 22.919], [1.374, 6.751, 22.917], [4.876, 5.585, 19.232], [4.868, 2.874, 24.402], [8.248, 4.114, 20.37], [4.88, 8.124, 24.394], [8.374, 5.322, 24.453], [10.124, 5.638, 22.632], [6.494, 6.907, 18.912], [6.63, 9.422, 24.024], [10.121, 4.168, 24.024], [1.376, 10.565, 24.439], [1.945, 2.65, 18.316], [1.557, 0.313, 13.975], [5.408, 2.065, 16.982], [9.655, 0.549, 15.076], [3.06, 10.461, 15.444], [6.562, 4.43, 18.603], [3.886, 7.284, 12.985], [0.405, 3.596, 17.373], [7.599, 0.33, 12.825], [9.891, 6.227, 15.289], [7.65, 4.722, 15.261], [4.446, 5.768, 17.268], [9.273, 7.931, 16.45], [9.038, 9.747, 17.359], [4.147, 3.09, 15.959], [5.688, 8.071, 16.486], [3.135, 7.448, 18.743], [4.657, 0.358, 16.498], [3.945, 0.704, 13.772], [0.237, 2.809, 15.764], [3.427, 8.73, 15.223], [6.844, 1.446, 18.491]]}, "run_times": ["melt and quench of 2 cells with the learned potential PET-MAD, 64 runs (166 atoms): 1,967 to 9,373 s each on 4 vCPUs (AMD EPYC, Intel Xeon).", "r²SCAN relaxation, 128 runs (166 atoms): 128 to 1,095 s each on 16 vCPUs (AMD EPYC, Intel Xeon).", "HSE06 single point, 4 runs (166 atoms): 546 to 1,048 s each on 16 vCPUs (AMD EPYC, Intel Xeon)."]}